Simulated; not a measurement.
{"formula": "Ti2SbSe2", "space_group": "R-3m", "property": "electric field gradients and quadrupole couplings", "method": {"name": "r²SCAN+rVV10", "program": "dft", "known_error": "In our tests on 74 crystals, none a known magnet or with a U, 83 quadrupole couplings lay typically 10% from the measured ones, but small ones can be far off, and in four salts with nearly degenerate d orbitals Fe's Mössbauer splittings were mostly 1.6 to 3 times too large."}, "notes": ["The gradients are for atoms at rest. Vzz is the tensor's principal value of largest size. A coupling is the size of eQVzz/h, for the isotope's tabulated quadrupole moment Q (Stone, IAEA, INDC(NDS)-0833, 2021).", "Spin–orbit coupling is left out, which can move the gradients at and beside Sb. In our tests it moved some heavy elements' by next to nothing, and Bi's in Bi₂Se₃ by over half.", "The gradients are those of the magnetic state, whose order, uneven filling of the orbitals or slight distortion can give a site a gradient or an asymmetry that the structure's symmetry forbids. Where it makes a site's atoms differ, the largest is given. An NQR line leaves out the hyperfine field of that order, which would split it.", "The remaining notes are on the crystal's structure and ground state.", "r²SCAN+rVV10 can give a metal moments that are too large, or that the real one lacks, and can choose the wrong order."], "caution": "Some of these results are doubtful; see the notes after them.", "values": {"sites": {"Ti": {"Vzz_1e21_V_per_m2": -0.66, "asymmetry": 0.0, "isotope": "49Ti", "quadrupole_coupling_size_MHz": 3.96, "highest_NQR_line_MHz": 0.848}, "Sb": {"Vzz_1e21_V_per_m2": -14.9, "asymmetry": 0.0, "Vzz_axis": "along c", "isotope": "121Sb", "quadrupole_coupling_size_MHz": 195, "highest_NQR_line_MHz": 58.5}, "Se": {"Vzz_1e21_V_per_m2": -0.05, "asymmetry": 0.0}}}, "structure": {"cell": {"a": 3.658, "c": 28.868}, "sites": [["Ti", "6c", 0, 0, 0.3996], ["Sb", "3a", 0, 0, 0], ["Se", "6c", 0, 0, 0.2195]], "relaxed_in": "r²SCAN+rVV10", "starting_structure": "a guess, made by putting other elements into a structure that a learned potential had relaxed, and scaling its cell"}, "ground_state": {"method": "r²SCAN+rVV10", "program": "dft", "energy_above_hull_meV_per_atom": 153, "magnetic_order": "antiferromagnetic", "kind_of_order_is_decided_in_this_method": false}, "notes_on_the_results": {"notes": ["By Löwdin's projections, Sb's p orbital along the axis of Vzz holds 1.40 electrons, and the two across it 1.24 each on average. These counts move charge from anions to cations, so they compare only between sites with like neighbours, and to about 0.03 electron. In our tests an imbalance of under 0.2 electron followed the gradient poorly.", "At Ti and Se, a coarser mesh of k-points may change the gradient by up to a quarter, or by 0.04 × 10²¹ V/m² where it is small.", "The remaining notes are on the crystal's structure and ground state.", "The crystal's relaxation moved far from the starting structure.", "The magnetic order is undecided, since the lowest states are too close to rank with confidence."]}, "run_times": {"this_property": ["r²SCAN+rVV10 single point with electric field gradients, 2 runs (10 atoms, spin-polarised): 57 s (1,323 k-points) and 85 s (1,936 k-points) on 16 vCPUs (Intel Xeon).", "r²SCAN+rVV10 single point (10 atoms, 392 k-points, spin-polarised): 16 s on 16 vCPUs (AMD EPYC).", "Together these used 42 vCPU-minutes."]}}